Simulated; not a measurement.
{"formula": "K3Y3NpSe8", "space_group": "R-3m", "property": "band gap", "method": {"name": "HSE06, without phonons or spin–orbit coupling", "program": "dft", "known_error": "We have no test on such magnets, and in our tests on four magnetic dioxides of actinides HSE06 missed the measured gap by 0.3 eV on average."}, "notes": ["Whether the gap is direct is judged in the zone of the magnetic cell, which is twice as large as the crystal's primitive cell and folds its bands.", "Spin–orbit coupling, which is left out, splits a partly filled f shell, and may change this gap markedly.", "The remaining notes are on the crystal's structure and ground state.", "A partly filled 5f shell has several states in r²SCAN, and a calculation can end in one that is up to 0.1 eV per atom above the lowest, with another gap and another ranking of the magnetic orders.", "The ground state's moments on neptunium are the spins alone, without the orbital moments that spin–orbit coupling brings. The real moments on neptunium, and their order, may be quite different, or they may vanish.", "r²SCAN puts the filled 5f levels of neptunium too high and the empty ones too low, so the real gap may be much wider than r²SCAN's.", "r²SCAN+rVV10 can choose the wrong magnetic order, or give one to a crystal that really has none."], "caution": "Some of these results are doubtful; see the notes after them.", "values": {"band_gap_eV": 2.37, "gap_type": "indirect", "least_direct_gap_eV": 2.52, "band_gap_with_spin_orbit_eV": null}, "structure": {"cell": {"a": 8.305, "c": 22.913}, "sites": [["K", "9d", 0.5, 0, 0.5], ["Y", "9e", 0.5, 0, 0], ["Np", "3a", 0, 0, 0], ["Se", "6c", 0, 0, 0.2643], ["Se", "18h", 0.1652, 0.8348, 0.0681]], "relaxed_in": "r²SCAN+rVV10", "starting_structure": "a calculated one from the Alexandria database"}, "ground_state": {"method": "r²SCAN+rVV10", "program": "dft", "energy_above_hull_meV_per_atom": 17, "band_gap_eV": 1.46, "band_gap_with_spin_orbit_eV": 1.26, "magnetic_order": "antiferromagnetic"}, "notes_on_the_results": {"notes": ["HSE06's state is the lower of two that were found with the d or f orbitals filled differently, by 4 meV per atom.", "HSE06 with spin–orbit coupling isn't set up here for magnets. The change that the coupling makes in r²SCAN+rVV10 would leave a gap of 2.17 eV, but what it does to this partly filled shell there needn't hold in HSE06.", "The remaining notes are on the crystal's structure and ground state.", "The ground state's band edges weren't searched for again with spin–orbit coupling, so its gap with that may be too wide."]}, "run_times": {"this_property": ["HSE06 single point with band energies, 2 runs (30 atoms, 8 k-points, bands at 4 k-points, spin-polarised): 9.6 to 21 min each on 32 vCPUs.", "PBEsol+U single point, 2 runs (30 atoms, 4 k-points, spin-polarised): 66 s to 2.9 min each on 4 vCPUs (Intel Xeon).", "PBEsol+U search for the lowest filling of the orbitals (30 atoms, 4 k-points, spin-polarised, light settings): 6.1 min on 4 vCPUs (Intel Xeon).", "Together these used 17 vCPU-hours."]}}